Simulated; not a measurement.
{"formula": "Ba6Pd2Ag", "space_group": "P-31m", "property": "optical response and colour of a metal", "method": {"name": "r²SCAN", "program": "dft", "known_error": "In our tests on 21 metals, its reflectance near 633 nm missed the measured one by 4 percentage points in the median, but by 19 to 28 in copper, TiN and AuAl₂, and in an earlier test by 38 in VN."}, "notes": ["The spectrum is that of independent particles, without local fields or spin–orbit coupling. The free electrons' damping isn't calculated, but taken as 0.1 eV. The transitions between bands are smeared by 0.1 eV, and their lifetimes, which would smooth peaks and dips, are left out.", "A reflectance is a flat surface's at normal incidence, and the colour is that of its mirror reflection in daylight. They and ε are means over polarisations. The film is free-standing and has that mean ε, and the sunlight is AM1.5G. The sphere is far smaller than the wavelength, and a value for a range is a mean over photon energy. The dip is the lowest clear local minimum from 390 to 750 nm, and its place is only rough.", "The lowest plasmon is taken as the first energy at which ε₁ rises through zero with an ε₂ under 2, or under 5 if that zero is sharp. The strongest peak of energy loss can lie far higher."], "values": {"unscreened_plasma_energy_of_free_electrons_eV": 2.15, "least_unscreened_plasma_energy_over_polarisations_eV": 2.05, "polarisation_of_plasmon_and_onset": "along c", "lowest_plasmon_eV": 5.35, "interband_onset_eV": null, "reflectance_percent": {"450 nm": 32, "550 nm": 47, "633 nm": 60, "650 nm": 60}, "permittivity_at_633_nm": {"ε1": -6.1, "ε2": 7.9}, "dip_in_reflectance": {"wavelength_nm": 420, "reflectance_percent": 29}, "interband_ε2": {"0.5 eV": 31, "0.75 eV": 25, "1 eV": 23, "1.25 eV": 20, "1.5 eV": 17, "2 eV": 7.1, "3 eV": 5.0, "5 eV": 2.2}, "plasmonic_quality_−ε1/ε2_at_633_nm": 0.77, "colour_CIELAB": {"L*": 75, "a*": 6, "b*": 20, "C*": 20}, "sunlight_absorbed_by_an_opaque_piece_percent": 49, "daylight_through_a_10_nm_film_percent": 57, "width_of_hyperbolic_range_eV": 0.0, "absorption_of_a_small_sphere_in_water_um2_per_um3": {"400 to 700 nm": 39, "700 to 1350 nm": 8.2}, "mean_interband_ε2_from_800_to_2500_nm": 23}, "structure": {"cell": {"a": 7.994, "c": 7.666}, "sites": [["Ba", "6k", 0.3435, 0, 0.2341], ["Pd", "2c", "1/3", "2/3", 0], ["Ag", "1b", 0, 0, 0.5]], "relaxed_in": "r²SCAN", "starting_structure": "a calculated one from the Alexandria database"}, "ground_state": {"method": "r²SCAN", "program": "dft", "energy_above_hull_meV_per_atom": 17, "magnetic_order": "none"}, "notes_on_the_results": {"notes": ["The free electrons' plasma energy is 2.15 eV (2.0 across c and 2.3 along c). The plasmon is given for light polarised along c, where the crystal conducts best. That polarisation's ε₁ first rises through zero at 2.82 eV, but with an ε₂ of 4.2 that is too damped to count as a plasmon. With such a loss a zero counts only if its width is under a fifth of its energy, and this one's width is 1.36 eV. The lowest zero that is sharp, or has little loss, is the plasmon at 5.35 eV. By axis, the lowest plasmons are: 6.10 eV (a zero at 0.47 eV is too damped) across c and 5.35 eV (a zero at 2.82 eV is too damped) along c.", "For light polarised along c, the ε₂ of the transitions between bands is already over 1 at 0.3 eV, the lowest energy that is looked at, so no onset is given. A clear window, in which it stays under 1 just above the plasmon, is looked for only where the plasmon lies under 5 eV.", "At 633 nm, depending on the polarisation, it reflects 59% across c and 61% along c, a contrast of 2 points.", "Between 0.5 and 5 eV, a small sphere of it in water absorbs with its most prominent peak at 4.64 eV, where its cross-section for each volume is 96 μm² per μm³ and ε is −1.2 + 2.8i for the polarisation that absorbs most. The sphere's plasmon needs ε₁ near −3.5 and a small ε₂.", "From 0.48 eV to 0.99 eV, ε₁ is negative for one polarisation and positive for another, and that is the widest of several such stretches. But to count as hyperbolic it has to be larger in size than ε₂ in both, and no such range is 0.05 eV wide. Within that stretch it comes nearest at 0.67 eV, where ε is 7.3 + 25i across c and −8.0 + 28i along c."]}, "run_times": {"this_property": ["r²SCAN single point with independent-particle optics (9 atoms, 150 k-points, 207 bands, k·p interpolation between the k-points): 2.2 min on 4 vCPUs (Intel Xeon)."]}}